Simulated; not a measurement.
{"formula": "CeMn2Si2", "space_group": "I4/mmm", "property": "surface energy and work function", "of": {"face": "(0 0 1)", "terminations": ["Ce, with Si at 1.22 Å beneath it as cut", "Si, with 2 Mn at 1.38 Å beneath it as cut"]}, "method": {"name": "r²SCAN on a slab", "program": "dft", "known_error": "In our r²SCAN tests on four faces of Fe and Ni, work functions were 0.25 to 1.0 eV too low, and Fe's mean surface energy matched measurement; other magnets' are untested."}, "notes": ["The slab was started in the crystal's magnetic order, and no other was tried at the face.", "Its f electrons can settle in other orbitals than the crystal's, which isn't checked directly. In our tests that moved a metal's surface energy by about 0.1 J/m², and made an oxide's far too high.", "The surface stress is rough: in our test on one face of a metal, it went from 0.8 to 1.9 N/m with the mesh and the thickness.", "The moments are sizes, for each element's outermost atoms, however deep those lie. Each is within a sphere whose radius is about 0.4 of its atom's shortest bond, so a change in that bond at the face changes the value by that alone.", "The cut breaks 23.4 Ce–Mn (3.33 Å), 23.4 Ce–Si (3.17 Å) and 5.9 Si–Si (2.45 Å) bonds per nm², for the two new faces together.", "The slab's two sides differ, so its energy and stress are their means, and any pair of numbers is in the order of the terminations.", "The slab is bare and stoichiometric. A learned potential (PET-OMat) chose its cut and starting positions, from which r²SCAN relaxed it, with its middle held. A reconstruction may have been missed, and no other thickness was tried.", "The remaining notes are on the crystal's structure and ground state.", "r²SCAN leaves the 4f electron of trivalent Ce at the Fermi level, which can make an insulator a metal. A partly filled 4f shell has several states in r²SCAN, and a calculation can end in one that is up to 0.1 eV per atom above the lowest.", "r²SCAN can give a metal moments that are too large, or that the real one lacks, and can choose the wrong order.", "r²SCAN's large moments on Mn made several metals' volumes over 5% too large in our tests."], "caution": "Some of these results are doubtful; see the notes after them.", "structure": {"cell": {"a": 4.134, "c": 10.425}, "sites": [["Ce", "2a", 0, 0, 0], ["Mn", "4d", 0, 0.5, 0.25], ["Si", "4e", 0, 0, 0.3827]], "relaxed_in": "r²SCAN", "starting_structure": "a calculated one from the Materials Project", "slab": {"atoms": 10, "thickness_A": 10.4, "surface_cell": {"a": 4.13, "b": 4.13, "gamma": 90.0}}}, "values": {"mean_surface_energy_J_per_m2": 1.64, "work_function_eV": [2.41, 4.99], "mean_tensile_surface_stress_averaged_over_directions_N_per_m": 0.1, "outer_atoms_move_out_from_slab_middle_A": [{"Ce": -0.18}, {"Si": -0.29}], "moment_within_spheres_of_topmost_atoms_μB": [{"Ce": 1.1, "Mn": 3.45}, {"Ce": 0.85, "Mn": 3.17}], "their_moment_within_spheres_in_the_crystal_μB": [{"Ce": 0.9, "Mn": 3.42}, {"Ce": 0.9, "Mn": 3.42}]}, "ground_state": {"method": "r²SCAN", "program": "dft", "energy_above_hull_meV_per_atom": 0, "magnetic_order": "ferrimagnetic", "kind_of_order_is_decided_in_this_method": false}, "notes_on_the_results": {"notes": ["Those differ slightly, which adds to the error of any difference between the runs, and can by itself fail a check.", "The remaining notes are on the crystal's structure and ground state.", "The magnetic order is undecided, since the lowest states are too close to rank with confidence."]}, "run_times": {"this_property": ["The learned potential PET-OMat, first guess at the structure, which DFT may not use (5 atoms): 10 s on 4 vCPUs (AMD EPYC).", "The learned potential PET-OMat, screening and relaxations of candidate slabs, 3 runs (at most 96 atoms): from 32 s (1 face) to 2.8 min (13 faces) on 16 vCPUs (AMD EPYC), summing to 4.3 min.", "r²SCAN relaxation in a fixed cell (10 atoms, 81 k-points, spin-polarised, cell with vacuum, 4 steps): 2.5 min on 16 vCPUs (AMD EPYC).", "r²SCAN relaxation in a fixed cell, 2 runs (spin-polarised, cell with vacuum, 5 steps): 19 min (15 atoms, 81 k-points) and 59 min (30 atoms, 36 k-points) on 32 vCPUs (AMD EPYC).", "r²SCAN single point, 2 runs (196 k-points, spin-polarised, cell with vacuum): 2.1 min (10 atoms) and 26 min (15 atoms) on 16 vCPUs (AMD EPYC).", "r²SCAN single point (30 atoms, 70 k-points, spin-polarised, cell with vacuum): 44 min on 32 vCPUs (AMD EPYC).", "r²SCAN single point, 5 runs (spin-polarised): from 51 s (5 atoms, 2,548 k-points) to 6.2 min (20 atoms, 98 k-points, cell with vacuum) on 16 vCPUs (AMD EPYC), summing to 13 min.", "r²SCAN relaxation in a fixed cell, with its SCF unconverged, 2 runs (spin-polarised, cell with vacuum): 6.1 min (15 atoms, 81 k-points) and 16 min (30 atoms, 36 k-points) on 16 vCPUs.", "r²SCAN single point, with its SCF unconverged, 2 runs (spin-polarised, cell with vacuum): 13 min (15 atoms, 196 k-points) and 23 min (30 atoms, 70 k-points) on 16 vCPUs (AMD EPYC).", "r²SCAN relaxation in a fixed cell (20 atoms, 45 k-points, spin-polarised, cell with vacuum, 8 steps): 8.1 min on 16 vCPUs (AMD EPYC).", "Together these used 95 vCPU-hours.", "These runs were for 4 cuts of its faces together."]}}